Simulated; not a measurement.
{"formula": "La2AuSn3", "space_group": "Fmmm", "property": "Mössbauer parameters", "of": {"nucleus": "197Au"}, "method": {"name": "r²SCAN", "program": "dft", "known_error": "Those of linear gold(I) were 11 to 38% too small, and those of square-planar gold(III) up to 1.9 mm/s off, most of all where the measured one is near zero."}, "notes": ["Spin–orbit coupling is left out, which can move the gradients at and beside Au and Sn. In our tests it moved some heavy elements' by next to nothing, and Bi's in Bi₂Se₃ by over half.", "The line was fitted to shifts from −1.47 to +2.45 mm/s, so one outside that range may be further off."], "structure": {"cell": {"a": 9.465, "b": 8.844, "c": 16.313}, "sites": [["La", "8f", 0.25, 0.25, 0.25], ["La", "8h", 0, 0.2436, 0], ["Au", "8i", 0, 0, 0.3297], ["Sn", "8i", 0, 0, 0.1677], ["Sn", "16n", 0.2626, 0, 0.0855]], "relaxed_in": "r²SCAN", "starting_structure": "a guess, made by putting other elements into a known structure and scaling its cell"}, "values": {"sites": {"Au": {"isomer_shift_mm_per_s": null, "quadrupole_splitting_mm_per_s": 0.9, "Vzz_1e21_V_per_m2": 8.33, "asymmetry": 0.34, "Vzz_axis": "along b"}}}, "ground_state": {"method": "r²SCAN", "program": "dft", "energy_above_hull_meV_per_atom": 64, "magnetic_order": "none"}, "notes_on_the_results": {"notes": ["The parameters are for atoms at rest. Velocities are for the γ ray of 77.3 keV. The splitting has the sign of eQVzz, for the ground level's tabulated quadrupole moment Q of +547 mb (Stone, IAEA, INDC(NDS)-0833, 2021).", "At Au the isomer shift comes out as +3.03 mm/s.", "By Löwdin's projections in the DFT code, Au's d orbitals hold 9.63 electrons, and dxy + dx²−y² − (dxz + dyz)/2 − dz² is −0.08, with z along the axis of Vzz. These counts move charge from anions to cations, so they compare only between sites with like neighbours, and to about 0.03 electron. A positive imbalance makes Vzz more positive, but uneven p orbitals, which aren't counted, often outweigh it.", "The isomer shift is against a source in Pt, from the density at the nucleus by a straight line that is fitted to the measured shifts of 12 sites. It misses those by nearly a fifth of their range, so the shift isn't given as a value."]}, "run_times": {"this_property": ["r²SCAN single point with electric field gradients (12 atoms, 576 k-points): 92 s on 4 vCPUs (Intel Xeon).", "r²SCAN single point with electric field gradients on a coarser k-mesh as a check (12 atoms, 256 k-points): 97 s on 4 vCPUs (Intel Xeon).", "r²SCAN single point (12 atoms, 256 k-points): 19 s on 16 vCPUs (AMD EPYC).", "Together these used 18 vCPU-minutes."]}}